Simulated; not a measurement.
{"formula": "Ca3BiP", "space_group": "C2/m", "property": "effective masses", "method": {"name": "r²SCAN+rVV10 without spin–orbit coupling or phonons, as the bare bands' conductivity masses, averaged over each edge's carriers at 300 K", "program": "The DFT code and BoltzTraP2 26.3.1", "known_error": "Without spin–orbit coupling, masses in compounds of Tl, Pb, Bi, Po or At can be far off, and in our tests on two lead chalcogenides were about four times the measured ones or more."}, "notes": ["A carrier's mass is the harmonic mean over directions.", "The distance to the next band is the least at one k-point, among the states within 0.1 eV of the edge.", "Spin–orbit coupling on its heavy atoms can change the masses markedly.", "Coordinates of k are in the reciprocal axes of the conventional cell.", "The remaining notes are on the crystal's structure and ground state.", "Without spin–orbit coupling, the gap in r²SCAN+rVV10 of a compound of Pb, Bi or Po can be far wider than the real one, as it is in PbTe and Bi₂Te₃.", "With spin–orbit coupling a gap in r²SCAN+rVV10 is usually too narrow, so it needn't be nearer the real one than the gap without."], "caution": "The crystal's structure or ground state is in some doubt; see the notes after the results.", "structure": {"cell": {"a": 15.826, "b": 4.755, "c": 8.274, "beta": 112.78}, "sites": [["Ca", "2a", 0, 0, 0], ["Ca", "2c", 0, 0, 0.5], ["Ca", "4i", 0.2547, 0, 0.3189], ["Ca", "4i", 0.3545, 0, 0.0393], ["Bi", "4i", 0.4083, 0, 0.7053], ["P", "4i", 0.1634, 0, 0.8131]], "relaxed_in": "r²SCAN+rVV10", "starting_structure": "a calculated one from the Alexandria database"}, "values": {"electron_mass_mₑ": 0.99, "electron_masses_by_direction_mₑ": {"along c": 0.67, "along b": 0.74, "normal to the bc plane": 5.3}, "electron_density_of_states_mass_mₑ": 1.8, "effective_density_of_conduction_states_at_300_K_per_cm3": 5.9e+19, "conduction_bottom_at": "zone-boundary point k = (0.5, 0.5, −0.5)", "distance_to_the_next_conduction_band_eV": 0.27, "hole_mass_mₑ": 0.31, "hole_masses_by_direction_mₑ": {"at 2° from the normal to the bc plane": 0.15, "at 2° from c": 0.57, "along b": 0.79}, "hole_density_of_states_mass_mₑ": 0.39, "effective_density_of_valence_states_at_300_K_per_cm3": 6e+18, "valence_top_at": "Γ", "distance_to_the_next_valence_band_eV": 0.43}, "ground_state": {"method": "r²SCAN+rVV10", "program": "dft", "energy_above_hull_meV_per_atom": 58, "magnetic_order": "none"}, "notes_on_the_results": {"notes": ["The remaining notes are on the crystal's structure and ground state.", "The crystal lies 58 meV per atom above another structure of this formula, one from OQMD in space group Pnma."]}, "run_times": {"this_property": ["r²SCAN+rVV10 single point with band energies, 6 runs (10 atoms, 96 k-points): from 8 s (bands at 263 k-points) to 20 s (bands at 296 k-points) on 16 vCPUs, summing to 92 s.", "BoltzTraP2, band interpolation and Boltzmann transport (10 atoms, 3 bands, 662 irreducible k-points): 29 s on 4 vCPUs (AMD EPYC).", "Together these used 26 vCPU-minutes."]}}